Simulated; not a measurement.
{"material": "amorphous Sb₃₀Ge₂₆Se₄₄", "family": "selector and phase-change alloys", "design": {"base": "Se", "second": "Sb", "second_percent": 30, "third": "Ge", "third_percent": 26, "fourth": null, "fourth_percent": 0}, "nominal_atomic_percent": {"Ge": 26.0, "Sb": 30.0, "Se": 44.0}, "method": "One cell of this glass, which learned potentials quenched from the melt and DFT then relaxed. One cell's values scatter about the glass's. The melts were cooled under a load, which was chosen to bring six trial glasses near their measured densities. So fast a quench leaves more disorder than a real glass has, and the composition may really crystallise or unmix. VASP then calculated the cells in r²SCAN+rVV10 at one k-point, without spin. A cell counts as relaxed if no force is over 0.15 eV/Å. A learned potential proposes how the ions follow a strain or a field, and directions in which it slides are pinned. That can leave one cell's modulus a fifth too high. The moduli are Voigt's averages, an upper bound. Neighbours are counted within 0.4 Å of the sum of their covalent radii but not across four-membered rings, and their means are over the atoms. The mean bond length averages each kind of bond's median. The formation energy is from the elements' crystals and molecules, whose runs had their own cutoff and k-meshes, with no correction. The electrons' responses are plain r²SCAN's. The spectrum is of independent electrons on a finer mesh, with the empty bands raised by HSE06's shift. Tauc's line is fitted where α is 100,000 to 400,000 per cm. The index is at 1550 nm, from that spectrum alone. The index leaves out the defects' absorption, below the Tauc gap or under 0.25 eV in r²SCAN. A nearly gapless cell's index can be a fifth from the others'.", "check_against_measurements": {"summary": "Against measurements on chalcogenide films and glasses, this method's mean error, and its root-mean-square error in a change, were: density 3% low and 4% (32 cases, and 1 with no value); Young's modulus 14% low and 20% (32 cases); index 7% high and 11% (18 cases); dielectric constant κ 4% high and 24% (8 cases, and 2 with no value); Tauc gap 22% low and 29% (27 cases). Over amorphous materials of all sorts, they were 1% high and 2% for 50 bond lengths, and 1% high and 13% for 53 coordination numbers. Between like materials the Tauc gap did no better than predicting no change. There were too few cases to judge dielectric constant κ. No formation energy or thermal conductivity was compared.", "properties": {"density": {"bar": "met", "least_change_taken_as_resolved": "10%"}, "Young's modulus": {"bar": "missed, with an error in a change of 20%, against a bar of 13% and 44% for predicting no change", "least_change_taken_as_resolved": "22%"}, "refractive index": {"bar": "missed, with an error in a change of 11%, against a bar of 3.5% and 22% for predicting no change", "least_change_taken_as_resolved": "13%"}, "mean bond length": {"bar": "missed, with an error in a change of 2.7% among films, against a bar of 2% and 22% for predicting no change", "least_change_taken_as_resolved": "4%"}, "mean coordination number": {"bar": "missed, with an error in a change of 13% (15% among films), against a bar of 10% and 69% for predicting no change", "least_change_taken_as_resolved": "17%"}}, "failed": {"Tauc gap, between like materials": "an error in a change of 29%, against a bar of 9% and 24% for predicting no change"}}, "atoms_in_the_cell": {"Ge": 26, "Sb": 30, "Se": 44}, "density_g_per_cm3": 5.277, "youngs_modulus_gpa": 31.064, "mean_coordination": 2.86, "mean_bond_length_angstrom": 2.605, "formation_energy_ev_per_atom": -0.075, "refractive_index": 4.402, "tauc_gap_ev": 0.35, "bulk_modulus_gpa": 21.821, "shear_modulus_gpa": 12.3, "hse06_gap_between_levels_at_gamma_ev": 0.31, "failures": ["It gave no response to a field. Its gap in r²SCAN is under 0.25 eV, which is too narrow for a finite field."], "structure_from_the_learned_potential": {"cubic_cell_side_angstrom": 14.148, "positions_angstrom": {"Ge": [[9.768, 2.585, 7.866], [12.021, 12.289, 3.299], [10.138, 11.707, 13.255], [2.964, 2.556, 8.799], [6.995, 12.95, 4.216], [11.34, 8.709, 11.448], [4.097, 1.67, 0.387], [6.826, 8.243, 5.694], [12.617, 4.95, 3.295], [1.054, 11.244, 9.143], [12.849, 12.328, 14.037], [11.433, 5.574, 5.696], [4.085, 0.454, 6.907], [5.3, 4.188, 6.315], [3.724, 7.723, 2.61], [9.07, 3.022, 12.318], [11.94, 1.337, 10.913], [9.884, 14.008, 5.742], [6.468, 2.425, 9.548], [10.19, 2.167, 4.305], [1.103, 2.068, 12.274], [0.867, 3.452, 0.2], [1.035, 11.472, 2.688], [6.931, 6.392, 0.756], [13.284, 7.832, 8.399], [9.912, 6.792, 10.858]], "Sb": [[4.292, 5.995, 0.539], [9.567, 3.94, 1.871], [0.996, 7.198, 10.196], [13.208, 1.401, 8.576], [9.472, 12.703, 9.346], [4.582, 10.18, 2.12], [7.861, 8.311, 10.021], [5.55, 3.987, 3.618], [2.681, 11.996, 13.209], [12.556, 10.292, 7.639], [3.136, 13.733, 3.527], [7.806, 10.365, 12.059], [1.02, 7.565, 2.548], [9.124, 5.531, 13.519], [13.819, 8.435, 12.41], [5.179, 12.573, 9.25], [4.224, 8.084, 12.704], [4.601, 6.088, 9.257], [7.799, 5.778, 3.216], [3.293, 8.302, 6.941], [8.824, 9.782, 2.181], [6.598, 9.043, 0.264], [14.098, 8.965, 4.958], [7.864, 1.662, 1.324], [10.934, 6.594, 8.338], [13.691, 1.217, 2.992], [11.619, 11.061, 10.241], [9.951, 8.958, 7.005], [12.511, 5.992, 13.828], [0.216, 11.233, 11.845]], "Se": [[6.036, 3.026, 0.07], [6.902, 10.207, 3.929], [9.837, 0.27, 11.27], [8.389, 3.789, 9.916], [1.064, 5.69, 13.739], [2.559, 9.682, 0.269], [13.993, 12.861, 4.509], [7.793, 13.157, 6.557], [12.028, 7.009, 1.951], [4.812, 13.834, 1.48], [6.584, 5.782, 7.603], [11.562, 0.071, 1.972], [6.346, 0.362, 10.697], [12.817, 3.273, 1.164], [3.018, 1.703, 5.056], [6.265, 6.649, 11.311], [8.847, 12.165, 1.138], [4.726, 12.585, 5.216], [0.186, 6.869, 6.474], [6.973, 1.754, 3.805], [3.035, 4.484, 7.167], [2.524, 9.246, 9.58], [12.612, 2.308, 5.036], [11.387, 13.595, 7.67], [0.919, 3.277, 10.173], [6.242, 2.074, 7.163], [2.127, 10.238, 5.733], [11.466, 3.476, 11.818], [13.666, 0.257, 12.217], [11.993, 3.63, 8.13], [2.527, 2.799, 1.777], [0.952, 13.185, 0.846], [4.692, 7.018, 4.696], [2.653, 13.089, 9.628], [4.568, 3.683, 10.442], [10.357, 9.246, 13.577], [3.237, 1.02, 12.378], [12.794, 10.541, 1.885], [10.644, 7.793, 4.782], [9.301, 4.04, 5.831], [0.891, 5.222, 3.624], [5.507, 9.567, 7.348], [5.296, 11.156, 11.438], [10.242, 11.783, 4.694]]}}, "structure_relaxed_by_dft": {"cubic_cell_side_angstrom": 14.157, "positions_angstrom": {"Ge": [[9.706, 2.463, 7.84], [12.217, 12.215, 3.347], [10.264, 11.813, 13.372], [2.962, 2.6, 8.93], [6.95, 12.976, 4.219], [11.494, 8.967, 11.453], [4.128, 1.632, 0.359], [6.801, 8.174, 5.726], [12.734, 4.861, 3.311], [0.91, 11.302, 9.096], [13.005, 12.298, 13.974], [11.401, 5.49, 5.735], [4.048, 0.571, 6.975], [5.304, 4.219, 6.394], [3.628, 7.705, 2.634], [9.036, 3.109, 12.375], [11.867, 1.228, 10.802], [10.003, 13.959, 5.76], [6.467, 2.455, 9.59], [10.238, 2.081, 4.266], [1.051, 2.027, 12.273], [0.859, 3.372, 0.21], [1.256, 11.543, 2.672], [6.878, 6.367, 0.688], [13.057, 7.721, 8.396], [10.018, 7.033, 11.002]], "Sb": [[4.167, 6.016, 0.489], [9.556, 3.993, 1.914], [0.899, 7.175, 10.108], [13.13, 1.323, 8.396], [9.096, 12.354, 9.69], [4.689, 10.111, 2.188], [7.966, 8.542, 10.133], [5.498, 4.09, 3.702], [2.845, 12.122, 13.187], [12.407, 10.215, 7.627], [3.145, 13.854, 3.485], [7.762, 10.811, 11.907], [0.912, 7.59, 2.523], [9.208, 5.624, 13.551], [13.928, 8.383, 12.464], [5.106, 12.68, 9.088], [4.149, 8.159, 12.709], [4.63, 6.179, 9.368], [7.766, 5.835, 3.201], [3.208, 8.267, 6.928], [8.827, 9.725, 2.08], [6.582, 9.022, 0.271], [13.932, 8.879, 4.93], [7.857, 1.693, 1.397], [10.636, 6.557, 8.358], [13.831, 1.198, 3.082], [11.719, 11.327, 10.212], [9.776, 8.944, 6.922], [12.463, 5.934, 13.716], [0.396, 11.162, 11.888]], "Se": [[6.043, 3.016, 0.036], [7.035, 10.168, 3.965], [9.716, 0.23, 11.205], [8.403, 3.783, 9.869], [1.031, 5.617, 13.766], [2.689, 9.823, 0.308], [14.149, 12.77, 4.603], [7.847, 13.109, 6.507], [12.085, 6.866, 1.904], [4.874, 13.791, 1.444], [6.575, 5.857, 7.627], [11.76, 14.141, 2.014], [6.259, 0.368, 10.675], [12.894, 3.116, 1.273], [3.041, 1.804, 5.063], [6.347, 6.823, 11.365], [8.959, 12.17, 1.258], [4.656, 12.686, 5.258], [0.094, 6.818, 6.47], [6.886, 1.811, 3.82], [3.052, 4.513, 7.28], [2.364, 9.281, 9.499], [12.67, 2.314, 5.076], [11.478, 13.562, 7.681], [0.936, 3.343, 10.252], [6.257, 2.093, 7.201], [1.991, 10.148, 5.676], [11.477, 3.288, 11.96], [13.695, 0.165, 12.06], [11.891, 3.569, 8.194], [2.599, 2.813, 1.76], [1.032, 13.261, 0.766], [4.612, 6.954, 4.705], [2.568, 13.116, 9.494], [4.629, 3.758, 10.548], [10.618, 9.411, 13.679], [3.243, 1.075, 12.336], [13.089, 10.518, 1.888], [10.535, 7.709, 4.762], [9.274, 3.923, 5.78], [1.013, 5.228, 3.568], [5.408, 9.607, 7.248], [5.186, 11.039, 11.141], [10.392, 11.717, 4.713]]}}, "run_times": ["melt and quench on a learned NEP in LAMMPS, and an anneal on PET-MAD-S 1.6, 6 runs (100 atoms): 958 to 1,286 s each on 4 vCPUs (AMD EPYC).", "r²SCAN+rVV10 relaxation in VASP, 6 runs (100 atoms): 421 to 1,920 s each on 16 vCPUs (AMD EPYC, Intel Xeon).", "r²SCAN response to a field in VASP, 3 runs (100 atoms): 2,240 to 2,737 s each on 16 vCPUs (AMD EPYC).", "r²SCAN+rVV10 force constants in VASP, 3 runs (100 atoms): 397 to 883 s each on 16 vCPUs (AMD EPYC, Intel Xeon).", "r²SCAN+rVV10 elastic constants in VASP, 6 runs (100 atoms): 606 to 1,322 s each on 16 vCPUs (AMD EPYC, Intel Xeon).", "HSE06 levels in VASP, 4 runs (100 atoms): 214 to 328 s each on 16 vCPUs (AMD EPYC).", "r²SCAN optical spectrum in VASP, 4 runs (100 atoms): 341 to 682 s each on 16 vCPUs (AMD EPYC, Intel Xeon).", "r²SCAN response to a field in VASP, with no result: 152 s on 16 vCPUs (AMD EPYC)."]}